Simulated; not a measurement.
{"formula": "Pr3Si2O7Cl3", "space_group": "P2_1", "property": "electric field gradients and quadrupole couplings", "method": {"name": "r²SCAN", "program": "our DFT code", "known_error": "In our tests on 74 crystals, 83 quadrupole couplings of various elements lay typically 10% from the measured ones, and within 25% four times in five, though small ones can be far off."}, "notes": ["The gradients are for atoms at rest. Vzz is the tensor's principal value of largest size. A coupling is the size of eQVzz/h, for the isotope's tabulated quadrupole moment Q (Stone, IAEA, INDC(NDS)-0833, 2021). A site's number counts its element's sites in the structure's order.", "Any hyperfine field from the 4f moments of Pr is left out.", "The remaining notes are on the crystal's structure and ground state.", "Pr is calculated as trivalent, with its 4f electrons held in the core, so their moment and levels are left out. Its PAW file is pslibrary's, regenerated with an added f projector that was set by agreement with VASP.", "Pr's filled 4f level can really lie above the anions' bands, and narrow the gap greatly.", "The gap in r²SCAN is usually too narrow, unless a real 4f level lies inside it."], "caution": "Some of these results are doubtful; see the notes after them.", "values": {"sites": {"Pr1": {"Vzz_1e21_V_per_m2": null}, "Pr2": {"Vzz_1e21_V_per_m2": null}, "Pr3": {"Vzz_1e21_V_per_m2": null}, "Si1": {"Vzz_1e21_V_per_m2": -2.51, "asymmetry": 0.59}, "Si2": {"Vzz_1e21_V_per_m2": 2.67, "asymmetry": 0.85}, "O1": {"Vzz_1e21_V_per_m2": 2.27, "asymmetry": 0.37, "isotope": "17O", "quadrupole_coupling_size_MHz": 1.41, "highest_NQR_line_MHz": 0.411}, "O2": {"Vzz_1e21_V_per_m2": 4.4, "asymmetry": 0.6, "isotope": "17O", "quadrupole_coupling_size_MHz": 2.72, "highest_NQR_line_MHz": 0.77}, "O3": {"Vzz_1e21_V_per_m2": 3.37, "asymmetry": 0.33, "isotope": "17O", "quadrupole_coupling_size_MHz": 2.09, "highest_NQR_line_MHz": 0.614}, "O4": {"Vzz_1e21_V_per_m2": 7.67, "asymmetry": 0.4, "isotope": "17O", "quadrupole_coupling_size_MHz": 4.75, "highest_NQR_line_MHz": 1.38}, "O5": {"Vzz_1e21_V_per_m2": 3.96, "asymmetry": 0.46, "isotope": "17O", "quadrupole_coupling_size_MHz": 2.45, "highest_NQR_line_MHz": 0.709}, "O6": {"Vzz_1e21_V_per_m2": 4.47, "asymmetry": 0.95, "isotope": "17O", "quadrupole_coupling_size_MHz": 2.77, "highest_NQR_line_MHz": 0.737}, "O7": {"Vzz_1e21_V_per_m2": 3.37, "asymmetry": 0.23, "isotope": "17O", "quadrupole_coupling_size_MHz": 2.09, "highest_NQR_line_MHz": 0.619}, "Cl1": {"Vzz_1e21_V_per_m2": 4.85, "asymmetry": 0.98, "isotope": "35Cl", "quadrupole_coupling_size_MHz": 9.58, "highest_NQR_line_MHz": 5.5}, "Cl2": {"Vzz_1e21_V_per_m2": -3.96, "asymmetry": 0.73, "Vzz_axis": "at 75° to its shortest bond (to Pr)", "isotope": "35Cl", "quadrupole_coupling_size_MHz": 7.83, "highest_NQR_line_MHz": 4.25}, "Cl3": {"Vzz_1e21_V_per_m2": -5.45, "asymmetry": 0.36, "Vzz_axis": "at 65° to its shortest bond (to Pr)", "isotope": "35Cl", "quadrupole_coupling_size_MHz": 10.8, "highest_NQR_line_MHz": 5.5}}}, "structure": {"cell": {"a": 5.329, "b": 12.132, "c": 7.968, "beta": 110.73}, "sites": [["Pr", "2a", 0.1115, 0, 0.0802], ["Pr", "2a", 0.1755, 0.4775, 0.4697], ["Pr", "2a", 0.3562, 0.7539, 0.7977], ["Si", "2a", 0.2208, 0.1629, 0.4351], ["Si", "2a", 0.4303, 0.0507, 0.8166], ["O", "2a", 0.0445, 0.5943, 0.6925], ["O", "2a", 0.129, 0.289, 0.4026], ["O", "2a", 0.2238, 0.9479, 0.8035], ["O", "2a", 0.2559, 0.1224, 0.638], ["O", "2a", 0.2834, 0.5132, 0.1929], ["O", "2a", 0.4429, 0.112, -0.002], ["O", "2a", 0.47, 0.1253, 0.3759], ["Cl", "2a", 0.0152, 0.755, 0.0048], ["Cl", "2a", 0.2871, 0.8781, 0.4425], ["Cl", "2a", 0.3754, 0.3817, 0.8332]], "relaxed_in": "r²SCAN", "starting_structure": "a measured one from the Crystallography Open Database"}, "ground_state": {"method": "r²SCAN", "program": "our DFT code", "energy_above_hull_meV_per_atom": 1, "magnetic_order_without_4f_moments": "none"}, "notes_on_the_results": {"notes": ["In 10²¹ V/m², Vzz comes out as +12.2 (asymmetry 0.88) at Pr1, −16.5 (asymmetry 0.21) at Pr2 and −24.7 (asymmetry 0.33) at Pr3. That isn't given as a value, since the 4f electrons are frozen as a round shell, which leaves out their own gradient.", "By Löwdin's projections, Cl1's p orbital along the axis of Vzz holds 1.78 electrons, and the two across it 1.85 each on average; Cl2's p orbital along the axis of Vzz holds 1.88 electrons, and the two across it 1.80 each on average; Cl3's p orbital along the axis of Vzz holds 1.89 electrons, and the two across it 1.80 each on average. These counts move charge from anions to cations, so they compare only between sites with like neighbours, and to about 0.03 electron. In our tests an imbalance of under 0.2 electron followed the gradient poorly.", "Where the asymmetry is near 1, Vzz's sign and axis say little."]}, "run_times": {"this_property": ["Our DFT code, r²SCAN single point with electric field gradients (30 atoms, 80 k-points): 26 s on 16 vCPUs (AMD EPYC).", "Our DFT code, r²SCAN single point (30 atoms, 80 k-points): 46 s on 16 vCPUs (AMD EPYC).", "Together these used 19 vCPU-minutes."]}}